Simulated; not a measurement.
{"formula": "Mn2BrCl3", "space_group": "C2/m", "property": "relaxed structure and formation energy", "method": {"name": "r²SCAN+U+rVV10 (U = 1.7 eV on Mn)", "program": "dft", "known_error": "On oxides and halides with a U in our tests, it missed measured formation enthalpies by 0.03 eV per atom and volumes by 2% on average. Its competing phases and elements may have used any of our builds. Put on one zero, their energies agreed within 0.13 meV per atom in nine of ten, but about one magnetic run in fifty ended in another state."}, "notes": ["A learned potential took the relaxation's first steps, and DFT finished it. No distortion of lower symmetry was looked for, except any that an order of spins or orbitals brings, so the crystal may be unstable against one.", "The hull is built from a list of measured and predicted phases of these elements, in the same method. Most of those were relaxed by a learned potential and then loosely by DFT, which in a few left the potential's cell as it was.", "The energies of the metals with a U, and of O₂, F₂ and Cl₂, each have a shift that is fitted to measured formation enthalpies.", "A label such as Mn1 counts that element's sites, in the structure's order.", "The formation energy is relative to Mn's fitted energy, solid Br₂ and Cl₂'s fitted energy.", "Our list of phases has no other structure of this formula, so none was compared.", "Its gap is called direct or indirect in the zone of the magnetic cell, which is twice as large as the crystal's primitive cell and folds its bands.", "In our tests on five chlorides and bromides, the gap in r²SCAN with a U was up to 1.5 eV too narrow.", "r²SCAN+U+rVV10 can choose the wrong magnetic order, or give one to a crystal that really has none."], "values": {"formation_energy_eV_per_atom": -1.537, "energy_above_hull_meV_per_atom": 4, "band_gap_eV": 3.61, "gap_is_direct": true, "least_direct_gap_eV": 3.61, "density_g_per_cm3": 3.41, "volume_Å3_per_atom": 24.04, "magnetic_order": "antiferromagnetic", "kind_of_order_is_decided_in_this_method": true, "net_moment_μB_per_formula_unit": 0.0, "dimensions_of_bonding": 2, "is_polar": false, "nearest_neighbours_Å": {"Mn–Cl": 2.52, "Mn–Br": 2.67}, "neighbours": {"Mn1": "5 Cl (1 at 2.52, 2 at 2.56 and 2 at 2.57 Å) and 1 Br at 2.67 Å [MnCl₅Br octahedron, angles 86 to 94°]", "Mn2": "4 Cl (2 at 2.53, 1 at 2.55 and 1 at 2.59 Å) and 2 Br at 2.67 Å [MnCl₄Br₂ octahedron, angles 87 to 95°]", "Br": "3 Mn at 2.67 Å", "Cl1": "3 Mn (1 at 2.55 and 2 at 2.56 Å)", "Cl2": "3 Mn (2 at 2.53 and 1 at 2.59 Å)", "Cl3": "3 Mn (1 at 2.52 and 2 at 2.57 Å)"}, "shortest_distances_of_other_pairs_Å": {"Mn–Mn": 3.71}, "lowest_mixture_of_other_formulas": [{"formula": "MnCl2", "space_group": "R-3m", "share_of_atoms": 0.75, "formation_energy_eV_per_atom": -1.635, "structure_is_from": "the Materials Project"}, {"formula": "MnBr2", "space_group": "P-3m1", "share_of_atoms": 0.25, "formation_energy_eV_per_atom": -1.259, "structure_is_from": "the Materials Project"}], "energy_above_that_mixture_meV_per_atom": 4}, "structure": {"cell": {"a": 15.952, "b": 3.74, "c": 12.92, "beta": 131.52}, "sites": [["Mn", "4i", 0.2519, 0, 0.1257], ["Mn", "4i", 0.2455, 0, 0.6202], ["Br", "4i", 0.1223, 0, 0.1881], ["Cl", "4i", 0.1329, 0, 0.696], ["Cl", "4i", 0.3669, 0, 0.5535], ["Cl", "4i", 0.3646, 0, 0.0532]], "relaxed_in": "r²SCAN+U+rVV10 (U = 1.7 eV on Mn)", "before_relaxation": {"source": "a calculated one from the Alexandria database", "space_group": "C2/m", "cell": {"a": 16.954, "b": 3.75, "c": 13.005, "beta": 128.03}, "sites": [["Mn", "4i", 0.2479, 0, 0.1216], ["Mn", "4i", 0.2519, 0, 0.6261], ["Br", "4i", 0.1294, 0, 0.1959], ["Cl", "4i", 0.1512, 0, 0.712], ["Cl", "4i", 0.351, 0, 0.5348], ["Cl", "4i", 0.3542, 0, 0.0451]]}}, "notes_on_the_results": {"notes": ["The lowest orders that were compared lie within 1 meV per magnetic atom of each other, so in this method the crystal would order only below about 10 K, if at all, unless other pairs of spins couple more strongly.", "Through its 1 Br and 5 Cl, Mn1 shares edges with 6 Mn. Through its 2 Br and 4 Cl, Mn2 shares edges with 6 Mn.", "The strongest bonds, judged by their lengths, form layers, and the shortest contact between those is Br–Br at 3.70 Å.", "Occupations of the d shells' natural orbitals, out of 1 for each spin, with U = 1.7 eV on Mn: Mn1, majority 1.00 × 5 and minority 0.10, 0.09, 0.02 × 3; Mn2, majority 1.00 × 5 and minority 0.10, 0.09, 0.02 × 3."]}, "run_times": {"relaxation_and_ground_state": ["The learned potential PET-OMat, first guess at the structure, which DFT may not use (12 atoms): 19 s on 4 vCPUs (AMD EPYC).", "r²SCAN+U+rVV10 single point, 10 runs (12 atoms, spin-polarised): from 11 s (36 k-points, light settings) to 20 s (48 k-points, light settings) on 4 vCPUs (Intel Xeon), summing to 2.5 min.", "r²SCAN+U+rVV10 single point, 27 runs (spin-polarised, light settings): from 5 s (24 atoms, 18 k-points) to 15 s (24 atoms, 48 k-points) on 16 vCPUs, summing to 3.9 min.", "r²SCAN+U+rVV10 relaxation, 6 runs (spin-polarised): from 6 s (12 atoms, 36 k-points, 2 steps) to 28 s (12 atoms, 36 k-points, 8 steps) on 16 vCPUs, summing to 85 s.", "r²SCAN+U+rVV10 single point with band energies, 3 runs (24 atoms, 72 k-points, spin-polarised): from 16 s (bands at 10 k-points) to 30 s (bands at 65 k-points) on 16 vCPUs (AMD EPYC), summing to 71 s.", "Together these used 1.9 vCPU-hours."]}}